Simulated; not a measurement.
{"formula": "La4Co3FeO12", "space_group": "P-1", "property": "Bader charges", "method": {"name": "r²SCAN+U (U = 2.3 eV on Co and 2.5 eV on Fe), with Bader's analysis of the density", "program": "our DFT code", "known_error": "In our tests on over 100 crystals, our DFT code's and VASP's mean charges of an element differed by 0.01 e in the median, and by about 0.3 e at most, in perchlorates, where our DFT code's match a calculation with all the electrons."}, "notes": ["Sites are numbered by element in the order of the structure's list, and are given only where an element's atoms differ by 0.05 e or more.", "A Bader charge is not an oxidation state: in a salt it's usually smaller, and in an alloy it also counts how the atoms share the space.", "Our own script averages the atoms' charges, and gives any maximum of the density on a bond between two like atoms of a non-metal or metalloid to those atoms.", "The remaining notes are on the crystal's structure and ground state.", "In our tests on oxides, the gap in r²SCAN with a U missed measured ones by 0.5 eV on average, and was about as often too wide as too narrow.", "r²SCAN+U can choose the wrong magnetic order, or give one to a crystal that really has none."], "values": {"mean_charges_e": {"La": 2.15, "Co": 1.59, "Fe": 1.91, "O": -1.27}, "charges_of_unlike_sites_e": {"Co1": 1.72, "Co2": 1.53, "Co3": 1.52}, "mean_basin_volumes_Å3": {"La": 17.1, "Co": 7.1, "Fe": 7.0, "O": 11.2}}, "structure": {"cell": {"a": 5.451, "b": 5.518, "c": 7.669, "alpha": 90.12, "beta": 91.09, "gamma": 89.95}, "sites": [["La", "2i", 0.0048, 0.5002, 0.7526], ["La", "2i", 0.4978, 0.0014, 0.2493], ["Co", "1a", 0, 0, 0], ["Co", "1b", 0, 0, 0.5], ["Co", "1e", 0.5, 0.5, 0], ["Fe", "1h", 0.5, 0.5, 0.5], ["O", "2i", 0.0022, 0.0527, 0.2489], ["O", "2i", 0.216, 0.7063, 0.0249], ["O", "2i", 0.218, 0.2726, 0.5277], ["O", "2i", 0.292, 0.2183, 0.9721], ["O", "2i", 0.2739, 0.7834, 0.4744], ["O", "2i", 0.4993, 0.555, 0.7537]], "relaxed_in": "r²SCAN+U (U = 2.3 eV on Co and 2.5 eV on Fe)", "starting_structure": "a calculated one from the Materials Project"}, "ground_state": {"method": "r²SCAN+U", "program": "our DFT code", "energy_above_hull_meV_per_atom": 0, "magnetic_order": "ferromagnetic", "kind_of_order_is_decided_in_this_method": false}, "run_times": {"this_property": ["Our DFT code, r²SCAN+U single point with Bader charges (20 atoms, 196 k-points, spin-polarised): 2.1 min on 16 vCPUs (AMD EPYC)."]}}